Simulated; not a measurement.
{"formula": "Li4Ba3As4", "space_group": "Immm", "property": "infrared spectrum", "method": {"name": "r²SCAN, from the harmonic vibrations at Γ and the Born charges", "program": "dft", "known_error": "In our tests of r²SCAN on 200 measured infrared and Raman lines of 41 crystals, half of the frequencies were within 1.6% and nine in ten within 7%, soft ones worst, but no intensity was compared with a measurement."}, "notes": ["By symmetry, the optical modes are 5Ag + 2B1g + 3B2g + 5B3g, seen in Raman spectra alone; 5B1u + 5B2u + 4B3u, seen in infrared spectra alone; and Au, seen in neither.", "Only a few kinds of bond are examined in naming a mode's motion, so it may also stretch others.", "The lines are at their harmonic, transverse frequencies. Stability away from Γ wasn't calculated. Intensities are areas, averaged over directions and for a mole of the formula as it's written. A relative one has the largest as 100, and is null where symmetry forbids the line. Brackets give the direction of the field that is absorbed. Only the main shares of the kinetic energy are given."], "caution": "Some of these results are doubtful; see the notes after them.", "values": {"infrared_active_lines": 14, "strongest_line_cm-1": null}, "structure": {"cell": {"a": 4.717, "b": 7.209, "c": 15.751}, "sites": [["Li", "8l", 0, 0.3051, 0.3216], ["Ba", "2a", 0, 0, 0], ["Ba", "4j", 0.5, 0, 0.3689], ["As", "4h", 0, 0.1724, 0.5], ["As", "4i", 0, 0, 0.2127]], "relaxed_in": "r²SCAN", "starting_structure": "a measured one from the Crystallography Open Database"}, "ground_state": {"method": "r²SCAN", "program": "dft", "energy_above_hull_meV_per_atom": 0, "magnetic_order": "none"}, "notes_on_the_results": {"notes": ["In r²SCAN the gap is only 0.25 eV, under the 0.3 eV that we ask of an infrared spectrum. So the spectrum's numbers are only as calculated, and none but the number of lines counts as a value.", "The second strongest line, at 254 cm⁻¹, is 80% as strong as the strongest, so a small error could make them change places.", "The Born charges, as means over directions and each element's atoms, are 0.95 for Li, 2.52 for Ba and −2.84 for As. A line's dipole needn't follow from the mean Born charges, since their principal values run from 1.84 to 3.46 for Ba and from −3.31 to −2.29 for As.", "The remaining notes are on the crystal's structure and ground state.", "In r²SCAN, a gap as narrow as this crystal's is often half the real one, or less."]}, "run_times": {"this_property": ["r²SCAN DFPT Γ-point phonons, permittivity and Born charges with their ground state (11 atoms, 135 k-points, further k-points of its own for the field's response): 80 s on 16 vCPUs (AMD EPYC)."]}}